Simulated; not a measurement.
{"formula": "AlTa3N4", "space_group": "Pm-3m", "property": "electron–phonon coupling and superconductivity", "method": {"name": "An attempt at harmonic phonons and their coupling to the electrons by linear response in PBEsol, with spin–orbit coupling", "program": "dft", "known_error": "In our tests on 11 heavy superconductors it gave 0.4 to 3.4 times the measured transition temperatures, and typically 0.8 times."}, "notes": ["The second relaxation has no spin–orbit coupling.", "It's in PBEsol since the DFT code's linear response in r²SCAN doesn't take spin–orbit coupling."], "values": {"electron_phonon_coupling_lambda": null, "superconducting_temperature_K": null}, "structure": {"cell": {"a": 4.356}, "sites": [["Al", "1a", 0, 0, 0], ["Ta", "3c", 0, 0.5, 0.5], ["N", "1b", 0.5, 0.5, 0.5], ["N", "3d", 0.5, 0, 0]], "relaxed_in": "r²SCAN", "starting_structure": "an ordered model of a disordered alloy, made by putting other elements into a structure from the Materials Project or the Crystallography Open Database and relaxing it with the learned potential PET-OMat"}, "ground_state": {"method": "r²SCAN", "program": "dft", "energy_above_hull_meV_per_atom": 570, "magnetic_order": "none"}, "notes_on_the_results": {"notes": ["No value is given. In PBEsol it has an imaginary harmonic phonon, of 21.8i meV at Γ. The crystal may distort, or be held by its atoms' own motion, or the functional may be wrong. Over the three modes of that frequency, N has 69% of the atoms' mean square displacement and Ta 30%. Of the mean square motion between N and its nearest neighbours (Ta and Al), 3% is along the bonds and the rest across them. The run stops at the first phonon past about 2.5i meV, so any that it hadn't reached may be more strongly imaginary. For the linear response, the crystal was first relaxed again in PBEsol, where its volume is 1.0% smaller."]}, "run_times": {"this_property": ["PBEsol single point, 2 runs (8 atoms): 4 s (108 k-points) and 5 s (1,024 k-points) on 4 vCPUs (AMD EPYC).", "PBEsol relaxation (8 atoms, 500 k-points, 5 steps): 6 s on 4 vCPUs (AMD EPYC).", "PBEsol+SOC DFPT electron–phonon coupling with its ground state, Boltzmann resistivity and Eliashberg equations, stopped early after an imaginary phonon (8 atoms, 9×9×9 k-mesh, 3×3×3 q-mesh): 70 s on 60 vCPUs (Intel Xeon).", "Together these used 71 vCPU-minutes."]}}